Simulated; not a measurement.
{"series": "Ions by the loss of CH3 from the benzenes PhX, in the gas", "what_changes": "the group X", "about": "These values are gathered from the members' own records, and the series may have further members that aren't given here. A pair of members is compared in the methods that have both. The methods disagree on it if two put it in opposite orders, each by more than any stated margin, and it's otherwise too close to tell if one is within that margin. Signs are counted likewise. A percentage is null where the mean size is within the margin. Agreement between methods doesn't show that they're right.", "quantities": [{"quantity": "the threshold at 0 K of dissociative attachment, with the electron on what is lost, in eV", "methods_and_checks": ["A threshold is the least energy that an electron has to bring for the parts at rest, with no barrier or resonance calculated, and a negative one means that the step gives out energy. Single points in PySCF, in a triple-zeta basis with diffuse functions (quadruple zeta for CCSD(T)), on ωB97X-D3(BJ) structures, with a shared spin–orbit shift and, unless the value is vertical, zero-point energy. A member may never have been made. Each ion has the lowest form that any start reached. Other isomers weren't searched for, and may lie lower. Thresholds of attachment aren't checked against measurements."], "members": [{"member": "e⁻ + toluene → Ph + CH3⁻", "ωB97M-V": 4.37, "PBE0-D3(BJ)": 4.37, "r²SCAN-D4": 4.14, "B2GP-PLYP-D3(BJ)": 4.4, "CCSD(T)": 4.33}, {"member": "e⁻ + PhEt → CH2Ph + CH3⁻", "note": "In the reference determinant of B2GP-PLYP-D3(BJ), CH2Ph is a mixture of spins (⟨S²⟩ is 0.95, against 0.75 for a pure doublet), which makes B2GP-PLYP-D3(BJ) less sure.", "ωB97M-V": 3.27, "PBE0-D3(BJ)": 3.27, "r²SCAN-D4": 3.02, "B2GP-PLYP-D3(BJ)": 3.4, "CCSD(T)": 3.26}, {"member": "e⁻ + PhNHMe → C6H6N (SMILES [NH]c1ccccc1) + CH3⁻", "note": "In the reference determinant of B2GP-PLYP-D3(BJ), C6H6N (SMILES [NH]c1ccccc1) is a mixture of spins (⟨S²⟩ is 0.98, against 0.75 for a pure doublet), which makes B2GP-PLYP-D3(BJ) less sure.", "ωB97M-V": 3.06, "PBE0-D3(BJ)": 3.12, "r²SCAN-D4": 2.89, "B2GP-PLYP-D3(BJ)": 3.24, "CCSD(T)": 3.01}, {"member": "e⁻ + PhNMe2 → C7H8N (SMILES C[N]c1ccccc1) + CH3⁻", "note": "In the reference determinant of B2GP-PLYP-D3(BJ), C7H8N (SMILES C[N]c1ccccc1) is a mixture of spins (⟨S²⟩ is 0.97, against 0.75 for a pure doublet), which makes B2GP-PLYP-D3(BJ) less sure.", "ωB97M-V": 2.93, "PBE0-D3(BJ)": 2.97, "r²SCAN-D4": 2.74, "B2GP-PLYP-D3(BJ)": 3.11, "CCSD(T)": 2.91}, {"member": "e⁻ + PhOMe → OPh + CH3⁻", "note": "In the reference determinant of B2GP-PLYP-D3(BJ), OPh is a mixture of spins (⟨S²⟩ is 0.97, against 0.75 for a pure doublet), which makes B2GP-PLYP-D3(BJ) less sure.", "ωB97M-V": 2.68, "PBE0-D3(BJ)": 2.71, "r²SCAN-D4": 2.54, "B2GP-PLYP-D3(BJ)": 2.87, "CCSD(T)": 2.7}], "agreement": {"margin": 0.05, "all methods": {"on_each_member's_sign": {"agree": 5, "disagree": 0}, "on_each_pair's_order": {"agree": 10, "disagree": 0}}, "PBE0-D3(BJ) against ωB97M-V": {"on_each_member's_sign": {"agree": 5, "disagree": 0}, "on_each_pair's_order": {"agree": 10, "disagree": 0}, "mean_difference": 0.026, "mean_absolute_difference_as_percent_of_the_mean_size": 0.8, "mean_absolute_difference_in_changes_between_members_as_percent_of_their_mean_size": 4.3}, "r²SCAN-D4 against ωB97M-V": {"on_each_member's_sign": {"agree": 5, "disagree": 0}, "on_each_pair's_order": {"agree": 10, "disagree": 0}, "mean_difference": -0.196, "mean_absolute_difference_as_percent_of_the_mean_size": 6.0, "mean_absolute_difference_in_changes_between_members_as_percent_of_their_mean_size": 7.5}, "B2GP-PLYP-D3(BJ) against ωB97M-V": {"on_each_member's_sign": {"agree": 5, "disagree": 0}, "on_each_pair's_order": {"agree": 10, "disagree": 0}, "mean_difference": 0.142, "mean_absolute_difference_as_percent_of_the_mean_size": 4.4, "mean_absolute_difference_in_changes_between_members_as_percent_of_their_mean_size": 9.9}, "CCSD(T) against ωB97M-V": {"on_each_member's_sign": {"agree": 5, "disagree": 0}, "on_each_pair's_order": {"agree": 10, "disagree": 0}, "mean_difference": -0.02, "mean_absolute_difference_as_percent_of_the_mean_size": 0.9, "mean_absolute_difference_in_changes_between_members_as_percent_of_their_mean_size": 4.6}}}, {"quantity": "the threshold at 0 K of dissociative ionisation, in eV", "methods_and_checks": ["A threshold is the least energy that an electron has to bring for the parts at rest, with no barrier or resonance calculated, and a negative one means that the step gives out energy. Single points in PySCF, in a triple-zeta basis with diffuse functions (quadruple zeta for CCSD(T)), on ωB97X-D3(BJ) structures, with a shared spin–orbit shift and, unless the value is vertical, zero-point energy. A member may never have been made. Each ion has the lowest form that any start reached. Other isomers weren't searched for, and may lie lower. The check that follows covers only the members that are marked as within it. On 16 measured thresholds of dissociative ionisation (of halomethanes, three hydrides and three carbonyls), ωB97M-V is off by a mean of 0.25 eV (2.1%), which passes the limit of 3% that was set beforehand, as do its trends."], "members": [{"member": "e⁻ + toluene → Ph⁺ + CH3 + 2 e⁻", "note": "It's within the check.", "ωB97M-V": 12.5, "PBE0-D3(BJ)": 12.55, "r²SCAN-D4": 12.25, "B2GP-PLYP-D3(BJ)": 12.51, "CCSD(T)": 12.62}, {"member": "e⁻ + PhEt → CH2Ph⁺ + CH3 + 2 e⁻", "note": "It's within the check.", "ωB97M-V": 10.49, "PBE0-D3(BJ)": 10.47, "r²SCAN-D4": 10.24, "B2GP-PLYP-D3(BJ)": 10.35, "CCSD(T)": 10.52}, {"member": "e⁻ + PhNHMe → C6H6N⁺ (from the SMILES [NH]c1ccccc1) + CH3 + 2 e⁻", "note": "It's within the check.", "ωB97M-V": 11.07, "PBE0-D3(BJ)": 11.13, "r²SCAN-D4": 10.91, "B2GP-PLYP-D3(BJ)": 10.97, "CCSD(T)": 11.03}, {"member": "e⁻ + PhNMe2 → C7H8N⁺ (from the SMILES C[N]c1ccccc1) + CH3 + 2 e⁻", "note": "It's within the check.", "ωB97M-V": 10.59, "PBE0-D3(BJ)": 10.56, "r²SCAN-D4": 10.3, "B2GP-PLYP-D3(BJ)": 10.47, "CCSD(T)": 10.6}, {"member": "e⁻ + PhOMe → OPh⁺ + CH3 + 2 e⁻", "note": "It's within the check.", "ωB97M-V": 11.29, "PBE0-D3(BJ)": 11.35, "r²SCAN-D4": 11.17, "B2GP-PLYP-D3(BJ)": 11.21, "CCSD(T)": 11.29}], "agreement": {"margin": 0.05, "all methods": {"on_each_member's_sign": {"agree": 5, "disagree": 0}, "on_each_pair's_order": {"agree": 10, "disagree": 0}}, "PBE0-D3(BJ) against ωB97M-V": {"on_each_member's_sign": {"agree": 5, "disagree": 0}, "on_each_pair's_order": {"agree": 10, "disagree": 0}, "mean_difference": 0.024, "mean_absolute_difference_as_percent_of_the_mean_size": 0.4, "mean_absolute_difference_in_changes_between_members_as_percent_of_their_mean_size": 5.5}, "r²SCAN-D4 against ωB97M-V": {"on_each_member's_sign": {"agree": 5, "disagree": 0}, "on_each_pair's_order": {"agree": 10, "disagree": 0}, "mean_difference": -0.214, "mean_absolute_difference_as_percent_of_the_mean_size": 1.9, "mean_absolute_difference_in_changes_between_members_as_percent_of_their_mean_size": 9.1}, "B2GP-PLYP-D3(BJ) against ωB97M-V": {"on_each_member's_sign": {"agree": 5, "disagree": 0}, "on_each_pair's_order": {"agree": 10, "disagree": 0}, "mean_difference": -0.086, "mean_absolute_difference_as_percent_of_the_mean_size": 0.8, "mean_absolute_difference_in_changes_between_members_as_percent_of_their_mean_size": 7.2}, "CCSD(T) against ωB97M-V": {"on_each_member's_sign": {"agree": 5, "disagree": 0}, "on_each_pair's_order": {"agree": 10, "disagree": 0}, "mean_difference": 0.024, "mean_absolute_difference_as_percent_of_the_mean_size": 0.4, "mean_absolute_difference_in_changes_between_members_as_percent_of_their_mean_size": 7.4}}}, {"quantity": "the threshold at 0 K of dissociative attachment, with the electron on what remains, in eV", "methods_and_checks": ["A threshold is the least energy that an electron has to bring for the parts at rest, with no barrier or resonance calculated, and a negative one means that the step gives out energy. Single points in PySCF, in a triple-zeta basis with diffuse functions (quadruple zeta for CCSD(T)), on ωB97X-D3(BJ) structures, with a shared spin–orbit shift and, unless the value is vertical, zero-point energy. A member may never have been made. Each ion has the lowest form that any start reached. Other isomers weren't searched for, and may lie lower. Thresholds of attachment aren't checked against measurements."], "members": [{"member": "e⁻ + toluene → Ph⁻ + CH3", "ωB97M-V": 3.3, "PBE0-D3(BJ)": 3.38, "r²SCAN-D4": 3.16, "B2GP-PLYP-D3(BJ)": 3.29, "CCSD(T)": 3.26}, {"member": "e⁻ + PhEt → CH2Ph⁻ + CH3", "ωB97M-V": 2.46, "PBE0-D3(BJ)": 2.38, "r²SCAN-D4": 2.11, "B2GP-PLYP-D3(BJ)": 2.38, "CCSD(T)": 2.41}, {"member": "e⁻ + PhNHMe → C6H6N⁻ (from the SMILES [NH]c1ccccc1) + CH3", "ωB97M-V": 1.55, "PBE0-D3(BJ)": 1.54, "r²SCAN-D4": 1.26, "B2GP-PLYP-D3(BJ)": 1.46, "CCSD(T)": 1.44}, {"member": "e⁻ + PhNMe2 → C7H8N⁻ (from the SMILES C[N]c1ccccc1) + CH3", "ωB97M-V": 1.46, "PBE0-D3(BJ)": 1.43, "r²SCAN-D4": 1.15, "B2GP-PLYP-D3(BJ)": 1.36, "CCSD(T)": 1.36}, {"member": "e⁻ + PhOMe → OPh⁻ + CH3", "ωB97M-V": 0.53, "PBE0-D3(BJ)": 0.48, "r²SCAN-D4": 0.25, "B2GP-PLYP-D3(BJ)": 0.42, "CCSD(T)": 0.48}], "agreement": {"margin": 0.05, "all methods": {"on_each_member's_sign": {"agree": 5, "disagree": 0}, "on_each_pair's_order": {"agree": 10, "disagree": 0}}, "PBE0-D3(BJ) against ωB97M-V": {"on_each_member's_sign": {"agree": 5, "disagree": 0}, "on_each_pair's_order": {"agree": 10, "disagree": 0}, "mean_difference": -0.018, "mean_absolute_difference_as_percent_of_the_mean_size": 2.7, "mean_absolute_difference_in_changes_between_members_as_percent_of_their_mean_size": 5.5}, "r²SCAN-D4 against ωB97M-V": {"on_each_member's_sign": {"agree": 5, "disagree": 0}, "on_each_pair's_order": {"agree": 10, "disagree": 0}, "mean_difference": -0.274, "mean_absolute_difference_as_percent_of_the_mean_size": 14.7, "mean_absolute_difference_in_changes_between_members_as_percent_of_their_mean_size": 6.9}, "B2GP-PLYP-D3(BJ) against ωB97M-V": {"on_each_member's_sign": {"agree": 5, "disagree": 0}, "on_each_pair's_order": {"agree": 10, "disagree": 0}, "mean_difference": -0.078, "mean_absolute_difference_as_percent_of_the_mean_size": 4.2, "mean_absolute_difference_in_changes_between_members_as_percent_of_their_mean_size": 3.4}, "CCSD(T) against ωB97M-V": {"on_each_member's_sign": {"agree": 5, "disagree": 0}, "on_each_pair's_order": {"agree": 10, "disagree": 0}, "mean_difference": -0.07, "mean_absolute_difference_as_percent_of_the_mean_size": 3.8, "mean_absolute_difference_in_changes_between_members_as_percent_of_their_mean_size": 2.9}}}]}